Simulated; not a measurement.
{"formula": "Ba3Bi2(PO4)4", "space_group": "C2/c", "property": "effective masses", "method": {"name": "r²SCAN without spin–orbit coupling or phonons, as the bare bands' conductivity masses, averaged over each edge's carriers at 300 K", "program": "The DFT code and BoltzTraP2 26.3.1"}, "notes": ["A carrier's mass is the harmonic mean over directions.", "The distance to the next band is the least at one k-point, among the states within 0.1 eV of the edge.", "A density-of-states mass gives the effective density of states at 300 K, and can lie under the conductivity mass where a band isn't parabolic.", "Spin–orbit coupling on its heavy atoms can change the masses markedly.", "Values are capped at 50 mₑ. A heavier mass is only rough, and the interpolation's noise can make it far too light.", "Coordinates of k are in the reciprocal axes of the conventional cell.", "The remaining notes are on the crystal's structure and ground state.", "With spin–orbit coupling a gap in r²SCAN is usually too narrow, so it needn't be nearer the real one than the gap without."], "caution": "Some of these results are doubtful; see the notes after them.", "values": {"electron_mass_mₑ": 7.1, "electron_masses_by_direction_mₑ": {"along c": 3.1, "along b": 11, "normal to the bc plane": "over 50"}, "electron_density_of_states_mass_mₑ": 7.0, "effective_density_of_conduction_states_at_300_K_per_cm3": 4.6e+20, "conduction_bottom_at": "zone-boundary point k = (1, 0, 0)", "distance_to_the_next_conduction_band_eV": 0.01, "hole_mass_mₑ": 26, "hole_masses_by_direction_mₑ": {"at 4° from a": 14, "along b": 32, "at 4° from the normal to the ab plane": "over 50"}, "hole_density_of_states_mass_mₑ": 18, "effective_density_of_valence_states_at_300_K_per_cm3": 1.8e+21, "valence_top_at": "Γ", "distance_to_the_next_valence_band_eV": 0.0}, "structure": {"cell": {"a": 20.474, "b": 8.804, "c": 8.739, "beta": 109.99}, "sites": [["Ba", "4e", 0, 0.0548, 0.25], ["Ba", "8f", 0.2166, 0.0622, 0.7744], ["Bi", "8f", 0.0812, 0.4418, 0.6843], ["P", "8f", 0.1112, 0.2127, 0.9876], ["P", "8f", 0.1447, 0.3061, 0.4508], ["O", "8f", 0.0651, 0.319, 0.4031], ["O", "8f", 0.0737, 0.0889, 0.0467], ["O", "8f", 0.0795, 0.3736, -0.0034], ["O", "8f", 0.0949, 0.1934, 0.7987], ["O", "8f", 0.1695, 0.4263, 0.3517], ["O", "8f", 0.1733, 0.358, 0.6347], ["O", "8f", 0.1708, 0.1485, 0.4386], ["O", "8f", 0.1896, 0.2079, 0.0731]], "relaxed_in": "r²SCAN", "starting_structure": "a measured one from the Crystallography Open Database"}, "ground_state": {"method": "r²SCAN", "program": "dft", "energy_above_hull_meV_per_atom": 0, "magnetic_order": "none"}, "notes_on_the_results": {"notes": ["The conduction band comes within 0.02 eV of its bottom at Γ too.", "Electrons, whose edge lies at the zone-boundary point k = (1, 0, 0): 3.14 mₑ along c, 10.9 along b and 68 normal to the bc plane, with a harmonic mean of 7.07. Their band comes within 0.02 eV of that edge at Γ, where the gap counts as direct. Their density-of-states mass, with all bands and valleys, is 6.98 mₑ. At the edge's own wavevector, the next band lies 0.13 eV higher. Among the states within 0.1 eV of the edge, that vertical distance falls to about 0.01 eV.", "Holes, whose edge lies at Γ: 13.6 mₑ at 4° from a, 31.8 along b and 82 at 4° from the normal to the ab plane, with a harmonic mean of 25.6. Their density-of-states mass, with all bands and valleys, is 17.5 mₑ. At the edge's own wavevector, the next band lies 0.02 eV lower. Among the states within 0.1 eV of the edge, that vertical distance falls to zero.", "With spin–orbit coupling the valence top is at a point near k = (0.14, 0.03, 0.42), so the holes' masses may differ from these.", "The remaining notes are on the crystal's structure and ground state.", "The ground state's band edges weren't searched for again with spin–orbit coupling, so its gap with that may be too wide.", "Without spin–orbit coupling, a wide gap in r²SCAN of an oxide of Bi is typically within about 10% of the measured edge of absorption."], "on_the_method": {"known_error": "We have no test on bands as narrow as its electrons' and holes', whose masses depend strongly on the functional, and whose real carriers often hop as small polarons."}}, "run_times": {"this_property": ["r²SCAN single point with band energies, 6 runs (50 atoms, 16 k-points): from 12 s (bands at 1 k-point) to 4.1 min (bands at 320 k-points) on 16 vCPUs (AMD EPYC), summing to 9.3 min.", "BoltzTraP2, band interpolation and Boltzmann transport (50 atoms, 15 bands, 289 irreducible k-points): 7 s on 4 vCPUs (Intel Xeon).", "Together these used 2.5 vCPU-hours."]}}